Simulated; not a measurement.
{"what": "Modifying a surface, as before an etch: added HF, on fluorinated bixbyite Y₂O₃(111), with 3.1 bridging F per nm²", "coverage": "2 HF molecules in the cell, which is 1.0 per nm², or 2 for each (1×1) cell of the unreconstructed face", "series": "The coverage changes, through 1, 2, 4, 6 and 8 in the cell.", "method": "Plane-wave PAW DFT in our DFT code, with a smooth cutoff centred on 570 eV, a Γ-centred 2×2 mesh, a dipole correction, and Gaussian smearing of 0.02 eV, extrapolated to zero. Slabs and gases were relaxed in r²SCAN+rVV10. RPBE, rev-vdW-DF2 and HSE06 are single points on the r²SCAN+rVV10 structures and lattice, and of those only rev-vdW-DF2 has dispersion. The cell keeps the untreated lattice, so a modified layer can be strained. Energies have no zero-point, thermal or spin–orbit terms, and none is a barrier. Each slab's energy had a search for lower electronic states, spin-polarised ones included (a lighter one in HSE06). Each gas is the lowest of a few shapes, in each functional's own lowest spin, which needn't be the measured ground state.", "starting_surface": "Y₄₈F₁₂O₆₆, over 194.0 Å². The slab was cut from the bulk crystal, with 3 trilayers, of which the lowest is held. Some of the top layer's O were each exchanged for two F, at places that were sought with the learned potential PET-MAD and ranked in r²SCAN+rVV10. Its back has the same ending, which is held too.", "search": "Basin hopping with short anneals, on the learned potentials PET-MAD-XS and PET-MAD-S (1.6), which have no spin, tried 4,976 structures, with the added atoms on the surface, in its bonds and beneath it. From the lowest, 200 more were tried on another learned potential. The surface's own atoms could move, but none was added or lost. A structure didn't count if a molecule had come off (but for a hydride that hydrogen bonds hold), if two like added atoms had bonded, if one lay among the held atoms, or if it stood over 6 Å above the starting top. DFT calculated 18 of them and relaxed 15, with PET-MAD-S choosing the optimiser's steps. The lowest in this cell needn't be the real surface's form, nor one that it can reach.", "known_errors": "This surface's values haven't been checked against measurements. On elemental metals, r²SCAN+rVV10 overbound 14 measured adatoms by a mean 12% of their bonds (0.41 eV), and RPBE erred by 5%. Against nine measured enthalpies of reactions among main-group gases, the bare electronic energies were off by a mean 2% (0.16 eV) in r²SCAN+rVV10, 8% in RPBE, 5% in rev-vdW-DF2 and 2% in HSE06. Against four of tungsten's fluorides, which also lack spin–orbit coupling, r²SCAN+rVV10 overbound by a mean 7% (0.9 eV). Removal energies haven't been checked against measurements, and aren't etch rates. They can jump by several eV between coverages, with how well the hole heals. Of about 1,600 whose remaining atoms another calculation also reached, a fifth were over 10% lower with the rest in its lowest known form. RPBE's removal energies can be far below the others'. In one test each on Si, TiN and HfO₂, relaxing the slabs in RPBE at its own volume raised them by 1, 5 and 19% (up to 0.65 eV), which closed under a fifth of that difference. A second search, twice as hard and from another seed, ended over 0.05 eV a cell above or below the first in 3 of 78 plain overlayers, and in 33 of 76 rebuilt layers. Those 33 differed by a median 3% of the mean reaction energy (0.04 eV), and four by over 10%. On the same structures and one k-point, VASP differed from our DFT code by a mean 0.7% in both 173 reaction energies (0.01 eV) and 100 removal energies (0.03 eV). Lower structures can still have been missed. A rebuilt layer's shift of levels depends on the structure that its search ended in, which all the methods share. In 76 such layers a second search moved it by a mean 22% (0.24 eV) in r²SCAN+rVV10, and by up to 2 eV, with a change of sign. It moved 78 plain overlayers' shifts by a mean 4%, and seven of those by 0.05 to 0.5 eV.", "lowest_structure_in_r²SCAN+rVV10": "Back bonds broken in the cell: 0. Added atoms that lie beneath a neighbour, other than H on N, O or a halogen: 1. Still whole: 0 of the 2 HF.", "reaction_energies_eV (negative is downhill)": [{"reaction": "HF(g) → HF(surface, split or whole)", "mean_from_the_starting_surface": {"r²SCAN+rVV10": -2.5, "RPBE": -1.72, "rev-vdW-DF2": -2.22, "HSE06": -2.2}, "methods_on_its_sign": "they agree", "mean_from_1_to_2_in_the_cell": {"r²SCAN+rVV10": -2.52, "RPBE": -1.96, "rev-vdW-DF2": -2.3, "HSE06": -2.32}}], "taking_off_an_atom": {"about": "The energy to take one atom of the surface into the gas, alone or with ligands from within 5 Å. PET-MAD-S ranked up to 12 unlike atoms that have enough within that reach, mostly with only their own and the nearest others, and DFT relaxed what the easiest of those left behind. That had no further search, so each value is an upper bound on its reaction's energy in this cell. A lone atom was taken from a modified site. Bonds and moves are net changes, since a like atom can drop into the hole. Only these products were tried.", "from_this_surface": [{"leaves_as": "YF₃(g)", "its_unpaired_electrons_in_r²SCAN+rVV10": 0, "energy_eV": {"r²SCAN+rVV10": 8.6, "RPBE": 5.64, "rev-vdW-DF2": 7.66, "HSE06": 7.3}, "methods_on_the_sign": "they agree", "bonds_cut": {"Y–O": 3, "Y–F": 8}, "its_ligands": "It had 3 of its 3 ligands already.", "atoms_tried": 10, "largest_move_of_the_rest_Å": 0.44}, {"leaves_as": "H₂O(g)", "its_unpaired_electrons_in_r²SCAN+rVV10": 0, "energy_eV": {"r²SCAN+rVV10": 4.3, "RPBE": 3.56, "rev-vdW-DF2": 4.01, "HSE06": 4.04}, "methods_on_the_sign": "they agree", "bonds_cut": {"Y–O": 3, "O–H": 2}, "its_ligands": "It had none of its 2 ligands, and took 2 from other atoms.", "atoms_tried": 1, "largest_move_of_the_rest_Å": 0.42, "with_the_rest_in_its_lowest_known_form": {"about": "Another calculation reached a lower structure of the remaining atoms, as the surface with O replaced by 2 F (1 in the cell). Getting there from this one may take several hops, which weren't calculated.", "energy_eV": {"r²SCAN+rVV10": 1.89, "RPBE": 1.33, "rev-vdW-DF2": 1.71, "HSE06": 1.69}}}]}, "the_modified_layer": {"about": "All in r²SCAN+rVV10, as means over each group. For the surface's own atoms, two numbers are the values before and after the modification. Bonds are judged by distance. A back bond joins two of the starting surface's atoms, other than H and terminal groups, and counts as broken once it's 25% longer or another atom has gone into it. ICOHP (more negative for a stronger covalent bond, and not a bond energy) and the bond order ICOBI come from our DFT code's own, still provisional projection, and compare only between bonds of the same elements. Bader's charges are left out where their basins are in doubt. Löwdin's depend on the projection, and show only trends. An H on an anion can lie near enough to Y to count as bonded to it, here and in the removals, which is only a contact.", "added_atoms": [{"atoms": "1 F, bonded to 3 Y", "height_over_those_Å": 1.09, "Bader_charge_e": -0.85, "Löwdin_charge_e": -0.54, "F–Y": {"length_Å": 2.441, "ICOHP_eV": -2.22, "ICOBI": 0.24}}, {"atoms": "1 F, bonded to 4 Y, with at least one of those over 0.6 Å above it", "height_over_those_Å": 0.0, "Bader_charge_e": -0.84, "Löwdin_charge_e": -0.42, "F–Y": {"length_Å": 2.326, "range_Å": [2.22, 2.39], "ICOHP_eV": -2.36, "ICOBI": 0.23}}, {"atoms": "2 H, bonded to 1 O", "height_over_those_Å": 0.88, "Bader_charge_e": 0.56, "Löwdin_charge_e": 0.4, "H–O": {"length_Å": 0.963, "ICOHP_eV": -9.37, "ICOBI": 0.82}}], "lowest_and_highest_added_atom_over_the_starting_top_Å": [-3.72, 0.71], "mean_distance_to_the_nearest_like_added_atom_Å": {"F": 9.25, "H": 7.43}, "the_surface's_atoms": [{"atoms": "2 O, bonded to 1 H of the added atoms", "rise_Å": 0.35, "Bader_charge_e": [-1.46, -1.36], "change_of_Löwdin_charge_e": 0.0, "back_bonds_an_atom": {"before": 3.0, "kept": 3.0}, "kept_back_bonds": {"to": "Y", "length_Å": [2.209, 2.442], "ICOHP_eV": [-4.39, -2.55], "ICOBI": [0.611, 0.315]}}, {"atoms": "7 Y, bonded to 1 F of the added atoms", "rise_Å": 0.01, "Bader_charge_e": [2.22, 2.25], "change_of_Löwdin_charge_e": 0.04, "back_bonds_an_atom": {"before": 5.6, "kept": 5.6}, "kept_back_bonds": {"to": "F, O", "length_Å": [2.269, 2.309], "ICOHP_eV": [-3.64, -3.32], "ICOBI": [0.482, 0.438]}}], "broken_back_bonds_in_the_cell": 0}, "levels_eV": {"about": "The edges are the highest filled and lowest empty levels on the mesh, from the vacuum over the top face. The whole slab's are often states of its untreated back, so the upper half's take only levels with a third or more of their weight above about the starting slab's middle, and can jump by 1 eV or more as a level crosses that share. They are a thin slab's, which may be surface states, and aren't the bulk's ionisation energy or electron affinity.", "edges": {"r²SCAN+rVV10": {"before": {"whole_slab": [-6.03, -1.8], "upper_half": [-6.03, -1.8]}, "after": {"whole_slab": [-5.74, -1.54], "upper_half": [-5.89, -1.54]}}, "HSE06": {"before": {"whole_slab": [-6.72, -1.59], "upper_half": [-6.72, -1.59]}, "after": {"whole_slab": [-6.43, -1.35], "upper_half": [-6.59, -1.35]}}}, "rise_of_the_vacuum_level_over_the_held_atoms'_potential": {"r²SCAN+rVV10": -0.3, "RPBE": -0.28, "rev-vdW-DF2": -0.29, "HSE06": -0.31}}, "other_structures": {"others_that_r²SCAN+rVV10_relaxed_to_within_0.01_to_0.2_eV_a_cell": 4, "some_with_other_sites_or_bonds (which needn't be the next lowest)": [{"r²SCAN+rVV10_energy_above_this_one_eV_a_cell": 0.14, "added_atoms": "2 F bonded to 4 Y, with at least one of those over 0.6 Å above it; 2 H bonded to 1 O. Broken bonds of the surface's own: 0."}, {"r²SCAN+rVV10_energy_above_this_one_eV_a_cell": 0.77, "added_atoms": "2 F bonded to 3 Y; 2 H bonded to 1 O. Broken bonds of the surface's own: 0. New ones: 1."}]}, "structure": {"about": "Relaxed in r²SCAN+rVV10, in Cartesian Å, and without its 34 deepest atoms.", "cell": [[14.966, 0.0, 0.0], [-7.483, 12.961, 0.0], [0.0, 0.0, 28.0]], "added": ["H 11.48 2.74 11.30", "H 6.84 8.54 11.29", "F 0.01 8.64 10.26", "F 7.46 12.94 6.86"], "others": ["F -4.25 8.44 10.76", "F 1.98 12.41 10.75", "F 2.29 5.05 10.74", "O 11.36 2.37 10.42", "O 7.22 8.63 10.41", "F 5.76 11.88 10.36", "F -0.04 1.99 10.35", "F -5.71 12.01 10.35", "O 3.88 1.95 10.11", "O 5.75 5.46 9.91", "O 9.34 5.24 9.90", "O 7.38 2.24 9.87", "O -2.14 5.22 9.84", "O 4.02 8.50 9.84", "O -1.85 12.15 9.83", "Y 2.02 3.07 9.59", "Y 11.31 0.07 9.58", "Y 9.28 9.75 9.57", "Y 5.46 3.31 9.51", "Y 7.64 6.49 9.49", "Y 9.30 3.07 9.48", "Y 0.15 12.96 9.40", "Y 11.15 6.60 9.40", "Y 3.68 6.33 9.39", "Y -3.80 12.89 9.23", "Y 2.03 9.41 9.17", "Y -1.69 10.01 9.17", "Y -0.32 6.46 9.16", "Y -1.62 3.24 9.16", "Y 5.51 9.88 9.15", "Y -7.47 12.95 9.08", "O -2.06 7.83 8.77", "O 1.72 7.25 8.76", "O 0.36 10.82 8.76", "O -3.95 10.59 8.62", "O 3.69 11.09 8.61", "O 0.29 4.22 8.61", "O 9.29 7.86 8.58", "O 9.68 0.98 8.56", "O 3.48 4.20 8.52", "O 13.04 0.99 8.46", "O 7.58 10.77 8.46", "O 1.77 1.13 8.41", "O 7.36 6.30 7.37", "O 9.27 3.43 7.36", "O 5.81 3.22 7.36", "O 11.23 6.21 7.18", "O 7.26 0.12 7.17", "O 3.97 6.65 7.15", "O -3.44 12.94 7.02", "O -2.00 3.50 7.01", "O 5.45 9.47 7.00", "O -1.67 9.90 6.92", "O -0.26 6.54 6.92", "O 1.94 9.45 6.91", "Y -2.15 7.70 6.50", "Y 0.26 10.97 6.50", "Y 1.90 7.24 6.50", "Y 9.30 7.33 6.45", "Y 9.18 1.24 6.44", "Y 3.98 4.39 6.43", "Y -3.69 10.78 6.32", "Y 0.02 4.37 6.31", "Y 7.48 4.31 6.30", "Y 3.69 10.77 6.29", "Y 5.63 1.32 6.18", "Y 11.00 4.22 6.17", "Y 5.82 7.41 6.17", "Y 2.06 0.88 6.13", "Y 13.16 1.33 6.12", "Y 7.23 10.73 6.11", "O -5.67 11.56 5.70", "O 0.29 2.26 5.69", "O 5.36 12.08 5.69", "O -4.04 8.62 5.63", "O 2.01 12.15 5.62", "O 2.04 5.15 5.61", "O 11.07 1.96 5.47", "O 7.74 8.60 5.47", "O 3.64 2.39 5.47", "O 9.16 5.42 5.29", "O 7.60 2.31 5.29", "O 5.70 5.23 5.29", "O -1.66 7.55 4.28", "O -0.11 10.62 4.28", "O 1.77 7.75 4.28", "O 5.52 0.79 4.10", "O 11.52 4.38 4.10", "O 5.41 7.78 4.10", "O 3.71 10.48 4.07", "O -3.45 10.93 4.07", "O -0.26 4.50 4.07"]}, "run_times": ["r²SCAN+rVV10 relaxation of the starting surface in our DFT code, with other functionals' single points (126 atoms): 886 s on 16 vCPUs (AMD EPYC).", "r²SCAN+rVV10 relaxations of a gas in our DFT code, with other functionals' single points, 3 runs (2 to 4 atoms): 286 to 1,851 s each on 8 vCPUs (AMD EPYC, Intel Xeon).", "relaxations with the treatment undone, on the learned potential PET-MAD-S (1.6): 38 s on 16 vCPUs (Intel Xeon).", "HSE06 single points in our DFT code, from r²SCAN+rVV10's states, 2 runs (126 to 130 atoms): 67 to 170 s each on one H100.", "basin hopping on the learned potentials PET-MAD-XS and PET-MAD-S (1.6), 2 runs (130 atoms): 1,182 to 1,260 s each on 16 vCPUs (AMD EPYC).", "random changes to structures, with no calculation: 7 s on 4 vCPUs (AMD EPYC).", "relaxations with a learned potential, and not DFT (130 atoms): 27 s on one shared H100.", "r²SCAN+rVV10 relaxations of a coverage's candidates in our DFT code, with other functionals' single points (130 atoms): 8,176 s on 16 vCPUs (Intel Xeon).", "r²SCAN+rVV10 relaxations of the surfaces that products leave behind, in our DFT code, with other functionals' single points (127 atoms): 1,705 s on 16 vCPUs (AMD EPYC)."]}